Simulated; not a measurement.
{"formula": "NaYTe4O10", "space_group": "P4_2/nbc", "property": "relaxed structure and ground state", "method": {"name": "BEEF-vdW", "program": "VASP 6.6.1", "in_general": "The crystal is relaxed with density functional theory in VASP, a plane-wave PAW code, using BEEF-vdW, a nonlocal van der Waals functional that was trained on molecules, solids and surfaces, with spin. DFT starts from a learned potential's guess (PET-MAD or PET-OMat) where that lies near the starting structure, and from the starting structure too where the guess goes far. A few collinear magnetic orders are tried wherever a moment survives, and the relaxation keeps the starting symmetry unless such an order lowers it. All this is at 0 K, for perfectly ordered crystals, without zero-point energy, spin–orbit coupling or a Hubbard U. VASP gives the energies, forces and stresses, and our own optimiser moves the atoms and the cell, with the stress corrected for the finite cutoff."}, "structure": {"origin_choice": 2, "cell": {"a": 9.11, "c": 13.747}, "sites": [["Na", "4c", 0.25, 0.25, 0.25], ["Y", "4a", 0.25, 0.25, 0], ["Te", "16k", 0.0333, 0.5555, 0.121], ["O", "8j", 0.5465, 0.5465, 0.25], ["O", "16k", 0.0292, 0.1257, 0.9462], ["O", "16k", 0.0941, 0.1697, 0.3731]], "relaxed_in": "BEEF-vdW", "starting_structure": "a measured one from the Crystallography Open Database", "before_relaxation": {"space_group": "P4_2/nbc", "origin_choice": 2, "cell": {"a": 8.934, "c": 13.485}, "sites": [["Na", "4c", 0.25, 0.25, 0.25], ["Y", "4a", 0.25, 0.25, 0], ["Te", "16k", 0.0348, 0.5557, 0.1218], ["O", "8j", 0.5466, 0.5466, 0.25], ["O", "16k", 0.03, 0.1254, 0.9464], ["O", "16k", 0.0924, 0.1694, 0.3716]]}}, "values": {"volume_Å3_per_atom": 17.83, "density_g_per_cm3": 4.55, "formation_energy_eV_per_atom": -1.59, "band_gap_eV": 3.21, "least_direct_gap_eV": 3.21, "magnetic_order": "none"}, "measured": ["Measured at 298 K: a = 8.934 Å and c = 13.485 Å (Kim et al., Inorganic Chemistry, 2014; COD 4341953). The relaxed volume is 6.0% larger. In the measured cell, the relaxed fractional coordinates put every atom within 0.03 Å of its measured place."], "notes_on_the_results": {"notes": ["Relaxed NaYTe₄O₁₀: space group P4_2/nbc, 64 atoms in the primitive cell, 17.83 Å³ per atom, 4.55 g/cm³", "Neighbours: Na has 6 O (4 at 2.33 and 2 at 2.62 Å). Y has 8 O (4 at 2.37 and 4 at 2.42 Å). Te has 3 O (1 at 1.88, 1 at 1.89 and 1 at 2.01 Å) [TeO₃ trigonal pyramid]. O1 has 2 Te at 2.01 Å (137° apart) and 1 Na at 2.62 Å. O2 has 1 Te at 1.89 Å and 1 Y at 2.42 Å. O3 has 1 Te at 1.88 Å, 1 Na at 2.33 Å and 1 Y at 2.37 Å. The shortest Na–Y distance is 3.44 Å.", "Formation energy: −1.590 eV per atom, from bcc Na (space group Im-3m), hcp Y (space group P6_3/mmc), trigonal Te (space group P3_121) and O₂ molecules.", "Magnetism: no moments survive from a start with parallel spins.", "Band gap (BEEF-vdW): 3.21 eV, direct, at Γ."]}, "run_times": {"this_calculation": ["The learned potential PET-MAD, first guess at the structure, which DFT may not use (64 atoms): 19 s on 4 vCPUs (AMD EPYC).", "VASP, BEEF-vdW single point, 2 runs (64 atoms): 6.3 min (4 k-points, spin-polarised, light settings) and 15 min (36 k-points) on 32 vCPUs.", "The learned potential PET-OMat, finite-difference Hessian to precondition DFT's relaxation (64 atoms): 11 s on 4 vCPUs (AMD EPYC).", "VASP, BEEF-vdW relaxation (64 atoms, 4 k-points, 4 steps): 18 min on 32 vCPUs (Intel Xeon).", "VASP, BEEF-vdW single point with band energies (64 atoms, 8 k-points, bands at 67 k-points): 52 min on 32 vCPUs (AMD EPYC).", "Together these used 49 vCPU-hours."]}}